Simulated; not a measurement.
{"formula": "Hf2ON2", "space_group": "P1", "property": "orbital make-up of the electronic states", "method": {"name": "r²SCAN, with Löwdin's projections of the states", "program": "our DFT code", "known_error": "In our tests on 61 crystals, our DFT code and VASP agreed within 0.05 eV on a centre and 1 point on a share nine times in ten, but another choice of orbitals often changes a share by 10 to 60% of itself, and typically moves a centre by 0.1 eV, or by 0.3 for an early metal's d and 0.7 for a metal's p."}, "notes": ["Our DFT code projects the states on free atoms' orbitals, made orthogonal by Löwdin's method, and our own script averages over energy, so counts and shares are approximate.", "A shell's centre is the mean energy of the middle 80% of its filled states, over all its element's atoms, and its marks are the means around their 10% and 90% points. Its count includes its share of the bonds, so a formally empty shell has one too.", "What a shell has below the lowest energy that is counted, as in the 2s bands of N, O and F, is left out, so its count can be short.", "Energies are from the valence-band top, and states are counted down to −12 eV. A shell may have gaps between its marks, so its centre is a mean and needn't be a level. Weight in a distant band can pull a mark far out, and the centre too.", "The shares of the highest filled and the lowest empty state are means over any states that are degenerate with them. Those within 0.3 eV can differ, since a flatter band nearby can outweigh that state.", "The rest of the states lies in shells that aren't named, such as most elements' outer s, or in no orbital, as between the atoms. Most metals' empty p shells aren't projected on, so their neighbours' counts and shares take in part of that weight.", "These states are calculated without spin–orbit coupling, which would split Hf 5d.", "The remaining notes are on the crystal's structure and ground state.", "The gap in r²SCAN is typically 20 to 30% too narrow, by our tests."], "caution": "The crystal's structure or ground state is in some doubt; see the notes after the results.", "structure": {"cell": {"a": 8.661, "b": 8.711, "c": 8.717, "alpha": 109.64, "beta": 109.39, "gamma": 109.21}, "sites": [["Hf", "1a", 0, 0, 0], ["Hf", "1a", 0.0004, 0.4891, 0.4971], ["Hf", "1a", 0.0378, 0.75, 0.2847], ["Hf", "1a", 0.2128, 0.4725, 0.2613], ["Hf", "1a", 0.2459, 0.7788, 0.0293], ["Hf", "1a", 0.2477, 0.2821, 0.5332], ["Hf", "1a", 0.2816, 0.0357, 0.7491], ["Hf", "1a", 0.4582, 0.2428, 0.216], ["Hf", "1a", 0.5003, 0.4999, 0.9976], ["Hf", "1a", 0.4997, 0.9983, 0.5094], ["Hf", "1a", 0.5442, 0.762, 0.7849], ["Hf", "1a", 0.7274, 0.9651, 0.2574], ["Hf", "1a", 0.7486, 0.7138, 0.4641], ["Hf", "1a", 0.7525, 0.2159, 0.9662], ["Hf", "1a", 0.7872, 0.5267, 0.7368], ["Hf", "1a", 0.9627, 0.2472, 0.709], ["O", "1a", 0.0088, 0.2332, 0.9636], ["O", "1a", 0.0318, 0.774, 0.5455], ["O", "1a", 0.4556, 0.7245, 0.9905], ["O", "1a", 0.4656, 0.5067, 0.2317], ["O", "1a", 0.5147, 0.043, 0.2674], ["O", "1a", 0.5388, 0.4933, 0.7712], ["O", "1a", 0.5467, 0.2777, 0.012], ["O", "1a", 0.9919, 0.7654, 0.0375], ["N", "1a", 0.0475, 0.538, 0.7741], ["N", "1a", 0.229, 0.9845, 0.9528], ["N", "1a", 0.2327, 0.2677, 0.7827], ["N", "1a", 0.2423, 0.2284, 0.2714], ["N", "1a", 0.2562, 0.0297, 0.4855], ["N", "1a", 0.2773, 0.5481, 0.5378], ["N", "1a", 0.277, 0.7249, 0.2557], ["N", "1a", 0.4877, 0.9578, 0.7306], ["N", "1a", 0.7237, 0.4488, 0.4601], ["N", "1a", 0.7255, 0.2746, 0.7409], ["N", "1a", 0.7387, 0.9641, 0.5113], ["N", "1a", 0.7629, 0.7714, 0.7281], ["N", "1a", 0.7716, 0.7326, 0.2219], ["N", "1a", 0.7752, 0.0127, 0.0477], ["N", "1a", 0.9544, 0.4648, 0.2275], ["N", "1a", 0.9684, 0.2264, 0.4557]], "relaxed_in": "r²SCAN", "starting_structure": "a calculated one from the Materials Project"}, "values": {"filled_shells": {"Hf 5d": {"electrons_per_atom": 1.9, "centre_eV": -3.53, "lower_mark_eV": -5.6, "upper_mark_eV": -1.4}, "O 2p": {"electrons_per_atom": 4.9, "centre_eV": -4.51, "lower_mark_eV": -5.8, "upper_mark_eV": -2.2}, "N 2p": {"electrons_per_atom": 4.2, "centre_eV": -2.31, "lower_mark_eV": -4.4, "upper_mark_eV": -0.6}}, "shares_within_0.3_eV_of_the_valence_band_top_percent": {"N 2p": 83, "Hf 5d": 8, "O 2p": 4, "the rest": 4}, "shares_within_0.3_eV_of_the_conduction_band_bottom_percent": {"Hf 5d": 89, "N 2p": 6, "O 2p": 3, "the rest": 3}, "shares_of_the_highest_filled_state_percent": {"N 2p": 91, "Hf 5d": 4, "O 2p": 1, "the rest": 4}, "shares_of_the_lowest_empty_state_percent": {"Hf 5d": 91, "N 2p": 6, "O 2p": 2, "the rest": 2}}, "ground_state": {"method": "r²SCAN", "program": "our DFT code", "energy_above_hull_meV_per_atom": 13, "magnetic_order": "none"}, "notes_on_the_results": {"notes": ["The remaining notes are on the crystal's structure and ground state.", "The crystal lies 13 meV per atom above another structure of this formula, one from the Materials Project in space group P1 too but with its atoms arranged differently."]}, "run_times": {"this_property": ["Our DFT code, r²SCAN single point with density of states (40 atoms, 4×4×4 k-mesh, 8×8×8 k-mesh for the density of states): 9.3 min on 16 vCPUs (AMD EPYC)."]}}